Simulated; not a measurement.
{"formula": "InGaO3", "space_group": "P6_3/mmc", "property": "large polarons", "method": {"name": "r²SCAN, by Fröhlich's model and Feynman's solution of it, from the band masses, the Born charges and the vibrations at Γ", "program": "dft", "known_error": "In our tests on six simple semiconductors and halides, the electrons' coupling lay within 20% of the value that follows from measurements in five (listed by Devreese, arXiv:cond-mat/0004497) and was half of it in CuCl (whose measured phonon we took from memory), and holes, edges of d or f bands and compounds of Pb, Bi or Po weren't tested."}, "notes": ["Spin–orbit coupling is left out. Where an edge is made of the levels of In, other than s levels, it can change that carrier's mass severalfold, and the other values change with the mass.", "Masses are in electron masses, at the polar phonons' energy from each band edge, and α is the Fröhlich coupling. The model leaves out short-range forces, which can trap a carrier whatever its α.", "Here k is in the reciprocal vectors of the cell that is given.", "The remaining notes are on the crystal's structure and ground state.", "The gap of an oxide of Zn, Cd, In or tetravalent Sn in r²SCAN is often half the real one."], "values": {"electron_frohlich_coupling": 1.05, "electron_polaron_binding_meV": 75, "electron_polaron_mass_m_e": 0.28, "hole_frohlich_coupling": 3.25, "hole_polaron_binding_meV": 241, "hole_polaron_mass_m_e": 6.3, "mean_longitudinal_polar_phonon_meV": 70}, "structure": {"cell": {"a": 3.321, "c": 12.046}, "sites": [["In", "2a", 0, 0, 0], ["Ga", "2c", "1/3", "2/3", 0.25], ["O", "2b", 0, 0, 0.25], ["O", "4f", "1/3", "2/3", 0.0875]], "relaxed_in": "r²SCAN", "starting_structure": "a measured one from the Crystallography Open Database"}, "ground_state": {"method": "r²SCAN", "program": "dft", "energy_above_hull_meV_per_atom": 0, "magnetic_order": "none"}, "notes_on_the_results": {"notes": ["ε∞ is 4.09 and ε₀ is 11.8, and 1/ε∞ − 1/ε₀, as a mean over directions, is 0.157. The longitudinal polar modes that screen most lie between 56 and 82 meV.", "Electrons, at Γ: the conductivity mass is 0.23, and α uses ⟨√m⟩² = 0.23. Summed over the polar modes, α is 1.05, and with a mean phonon of 70 meV the length √(ħ/2mω) is 15.5 Å. The polaron is bound by 74.7 meV, and its mass is 0.28.", "Holes, at a point near k = (0.25, 0, 0): the conductivity mass is 2.8, and α uses ⟨√m⟩² = 2.3. Summed over the polar modes, α is 3.25, and with a mean phonon of 71 meV the length √(ħ/2mω) is 4.9 Å. The polaron is bound by 241 meV, and its mass is 6.3. With the band's anisotropy, the coupling adds to the polaron's mass, to first order, as α = 3.82 would in a round band. By direction and band, the masses run from about 0.95 to 4.1 or more, so one mass stands for them only roughly. So heavy a carrier, with so short a length, may really be a small polaron, which this model doesn't describe.", "Each band within 0.12 eV of an edge is calculated out to 0.4 Å⁻¹ from it, and interpolated smoothly between the calculated directions. The conductivity mass is from the carriers' mean squared speed in those bands, by Boltzmann's weights. Their kT is set to two fifths of the phonons' energy, so that a parabolic band's current would be carried at that energy.", "For the coupling and the range of masses, a band is taken as a parabola in each direction, which understates α and the polaron's mass where it flattens further out. Where it doesn't reach the phonons' energy, the parabola is fitted where it comes nearest to that, and is rough. In the coupling, a split-off band counts by its Boltzmann factor at 300 K, or is left out if it's over 0.04 eV away and flat in some direction. A polaron's mass is the conductivity mass times the factor that Feynman's whole solution gives for the ellipsoid that best fits its band."]}, "run_times": {"this_property": ["r²SCAN DFPT Γ-point phonons, permittivity and Born charges with their ground state (10 atoms, 192 k-points, 256-point k-mesh for the field's response in a reduced basis): 73 s on 16 vCPUs (AMD EPYC).", "r²SCAN single point with band energies, 5 runs (10 atoms, 98 k-points): from 3 s (bands at 1 k-point) to 16 s (bands at 169 k-points) on 4 vCPUs, summing to 34 s.", "Together these used 22 vCPU-minutes."]}}